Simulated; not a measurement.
{"formula": "CuGaTe2", "space_group": "I-42d", "property": "point defect", "of": {"defect": "Cu on Ga's site"}, "method": {"name": "HSE06 supercell at one k-point, with the atoms held where r²SCAN+rVV10 left them after a search in PBEsol, and corrected for its size", "program": "VASP 6.6.1, with our DFT code for the band gap and the permittivities, and pydefect 0.10.1 for the correction", "known_error": "This sort of defect wasn't checked systematically, but donors' levels deeper than 0.1 eV were 0.3 eV from measured ones on average, and anion vacancies' 0.5 eV."}, "notes": ["Charges from 0 to −4 were calculated, in a supercell of 48 atoms whose images lie 11.2 Å apart. There, at one mean-value k-point, away from Γ, VASP relaxed 14 defect structures with PBEsol, and then, with r²SCAN+rVV10, the best at each charge that the defect held. A relaxation stops, often at its first step in the second functional, once it is predicted to gain under 4 meV more in the first or 8 meV in the second, and that gain is counted. One that runs out of steps may have up to 50 meV left. The size correction (after Kumagai and Oba) uses a static permittivity of 13.0 to 13.7 by axis.", "Only the nearest neighbours are listed, so longer bonds may be left out.", "The remaining notes are on the crystal's structure and ground state.", "r²SCAN+rVV10 puts Cu's and Ag's filled d levels too high, so such a compound's gap is typically 0.6 to 1.1 eV too narrow, and can close.", "With spin–orbit coupling a gap in r²SCAN+rVV10 is usually too narrow, so it needn't be nearer the real one than the gap without."], "caution": "Some of these results are doubtful; see the notes after them.", "structure": {"cell": {"a": 5.998, "c": 11.964}, "sites": [["Cu", "4a", 0, 0, 0], ["Ga", "4b", 0, 0, 0.5], ["Te", "8d", 0.2383, 0.25, 0.125]], "relaxed_in": "r²SCAN+rVV10", "starting_structure": "a calculated one from the Materials Project"}, "values": {"host_band_gap_eV": 1.39, "stable_charges": [0, -1, -2], "further_charges_may_be_stable": true, "transition_levels": [{"charges": "0/-1", "above_valence_band_eV": null, "below_conduction_band_eV": null}, {"charges": "-1/-2", "above_valence_band_eV": null, "below_conduction_band_eV": null}]}, "ground_state": {"method": "r²SCAN+rVV10", "program": "our DFT code", "energy_above_hull_meV_per_atom": 0, "magnetic_order": "none"}, "notes_on_the_results": {"notes": ["VASP then ran HSE06 on three of the defect's structures and on the perfect cell, with the atoms held. Those are the states that were stable in r²SCAN or might become so, and the hybrid hasn't tested any other charge. The valence-band top is the perfect cell's highest level, moved by r²SCAN's step from its k-point to the true top, and the gap of 1.4 eV is HSE06's by our DFT code. These values leave out spin–orbit coupling, which narrows the ground state's gap by 0.19 eV.", "A carrier is widely spread in the hybrid. In so small a cell its exchange with itself and the size correction then make its level too deep, so that isn't settled. In our tests such acceptors came out 0.15 to 0.35 eV deeper than measured.", "As the Fermi level rises through the gap, the defect's charge goes from 0 to −1, then −2. (0/−1) isn't settled, and came out 0.22 eV above the valence-band top and 1.17 eV below the conduction-band bottom. (−1/−2) isn't settled, and came out 0.55 eV above the valence-band top and 0.84 eV below the conduction-band bottom. No positive state was found to be stable in the gap.", "Counting from the valence-band top, the study from r²SCAN+rVV10's energies, in the same gap, has (0/−1) at 0.11 eV; (−1/−2) at 0.41 eV.", "At a charge of −2, it has 4 Te at 2.55 Å, where Ga had 4 Te at 2.64 Å. At a charge of −1, with one unpaired electron and 40% of the atoms' spin on two Te and three Cu, it has 4 Te at 2.55 Å, where Ga had 4 Te at 2.64 Å. At a charge of 0, it has 4 Te at 2.54 to 2.56 Å, where Ga had 4 Te at 2.64 Å.", "At a charge of 0 and −1 a carrier has a wide orbital, which in so small a cell gains up to 0.10 eV too much by exchange with itself, so it may be bound that much less.", "Where Cu has a partly filled d or f shell, its levels are less sure, since its structures and spins are r²SCAN's, and a hybrid too can misplace such a shell. No run was made at a positive charge, since the search stops where PBEsol shows no level of the defect's own for more holes, so such a state isn't ruled out.", "The remaining notes are on the crystal's structure and ground state.", "Learned potentials relaxed some other structures of this formula and put them higher, and DFT didn't calculate them, so one may still be lower."]}, "run_times": {"this_property": ["Our DFT code, r²SCAN single point, 2 runs (8 atoms): 7 s (75 k-points) and 12 s (200 k-points) on 4 vCPUs (AMD EPYC).", "Our DFT code, r²SCAN single point with band energies, 3 runs (8 atoms): from 9 s (147 k-points, bands at 3 k-points) to 21 s (147 k-points, bands at 70 k-points) on 4 vCPUs (AMD EPYC), summing to 39 s.", "Our DFT code, HSE06 single point with band energies (8 atoms, 75 k-points, bands at 2 k-points): 49 s on 16 vCPUs (AMD EPYC).", "Our DFT code, r²SCAN DFPT Γ-point phonons, permittivity and Born charges with their ground state (8 atoms, 147 k-points, further k-points of its own for the field's response): 54 s on 16 vCPUs (AMD EPYC).", "pydefect, finite-size charge corrections, 14 runs: 2 to 3 s each on 4 vCPUs, summing to 35 s.", "Its runs, timed or not, include those on the perfect crystal, and the semilocal search for the defect's structures."]}}